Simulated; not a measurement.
{"formula": "C5H11MnNO6", "space_group": "Cc", "property": "band gap", "method": {"name": "HSE06, without phonons or spin–orbit coupling", "program": "dft", "known_error": "We have no test on such salts of divalent manganese, and in our tests on ten ionic halides without moments, to which it gave 4 to 6 eV, HSE06 was 1.1 to 2.6 eV narrower than the measured band gap."}, "notes": ["Excitations within a partly filled d shell can absorb light far below this gap.", "Coordinates of k are in the reciprocal axes of the conventional cell.", "The remaining notes are on the crystal's structure and ground state.", "r²SCAN+U+rVV10 can choose the wrong magnetic order, or give one to a crystal that really has none."], "caution": "The crystal's structure or ground state is in some doubt; see the notes after the results.", "structure": {"cell": {"a": 14.338, "b": 8.313, "c": 8.728, "beta": 121.8}, "sites": [["N", "4a", 0.0039, 0.1976, 0.0073], ["H", "4a", 0.0116, 0.3926, 0.8612], ["H", "4a", 0.0631, 0.2072, 0.8339], ["H", "4a", 0.0535, 0.336, 0.5186], ["H", "4a", 0.114, 0.3622, 0.199], ["H", "4a", 0.1129, 0.1676, 0.2863], ["H", "4a", 0.1766, 0.1968, 0.1595], ["H", "4a", 0.2701, 0.0425, 1.0295], ["H", "4a", 0.2964, 0.4369, 0.4468], ["H", "4a", 0.4179, 0.2626, 0.2275], ["H", "4a", 0.4418, 0.2531, 0.5212], ["H", "4a", 0.4914, 0.4265, 0.49], ["Mn", "4a", 0.3025, 0.2514, 0.7679], ["C", "4a", 0.0544, 0.2031, 0.5201], ["C", "4a", 0.1094, 0.2331, 0.1755], ["C", "4a", 0.2655, 0.4752, 0.005], ["C", "4a", 0.3298, 0.0281, 0.514], ["C", "4a", 0.4984, 0.2368, 0.3451], ["O", "4a", 0.1448, 0.1317, 0.6037], ["O", "4a", 0.2515, 0.3331, 0.948], ["O", "4a", 0.2467, 0.4752, 0.622], ["O", "4a", 0.3572, 0.1644, 0.5899], ["O", "4a", 0.3663, 0.03, 0.9237], ["O", "4a", 0.4629, 0.3682, 0.9358]], "relaxed_in": "r²SCAN+U+rVV10 (U = 1.7 eV on Mn)", "starting_structure": "a measured one from the Crystallography Open Database"}, "values": {"band_gap_eV": 4.96, "gap_type": "direct", "valence_top_at": "Γ", "conduction_bottom_at": "Γ", "least_direct_gap_eV": 4.96, "sizes_of_the_largest_moments_within_atomic_spheres_μB": {"Mn": 4.28}}, "ground_state": {"method": "r²SCAN+U+rVV10", "program": "dft", "energy_above_hull_meV_per_atom": 120, "band_gap_eV": 3.71, "magnetic_order": "antiferromagnetic"}, "notes_on_the_results": {"notes": ["The valence bands are as high at the zone-boundary point k = (0, 0, 0.5), to within 0.01 eV.", "The remaining notes are on the crystal's structure and ground state.", "In rougher runs, whose k-points may differ, another magnetic order has nearly the lowest one's energy, and a gap in r²SCAN+U+rVV10 that is about 0.4 eV narrower."]}, "run_times": {"this_property": ["HSE06 single point with band energies (48 atoms, 16 k-points, bands at 4 k-points, spin-polarised): 2.1 min on 16 vCPUs (AMD EPYC)."]}}